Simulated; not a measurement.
{"formula": "C5H4N4O", "space_group": "C2/c", "property": "refractive index and optical absorption", "method": {"name": "r²SCAN+rVV10 by independent particles, moved to HSE06's gap, without excitons, local fields, phonons or spin–orbit coupling", "program": "dft", "known_error": "In our tests on three crystals of molecules or rare-gas atoms the refractive index was 6 to 9% too high, partly because their relaxed cells are denser than the measured ones."}, "notes": ["Local fields, which are strong in a molecule or a molecular ion, would lower the index most along its bonds, and can halve the birefringence, though they hardly changed a carbonate's.", "The onsets rest on HSE06's gap, which is too narrow in such crystals, and leave out excitons, which lower a real edge and so take back much of that error, or reverse it. In our two tests, that gap lay 0.3 and 0.4 eV above the measured edge of absorption.", "Coordinates of k are in the reciprocal axes of the conventional cell.", "The remaining notes are on the crystal's structure and ground state.", "In a crystal of molecules, the gap in r²SCAN+rVV10 was typically 35 to 45% narrower than by G₀W₀ in our tests."], "values": {"refractive_index_at_long_wavelengths": 1.85, "electronic_permittivity": 3.41, "refractive_index_at_589_nm": 1.91, "refractive_index_at_589_nm_by_polarisation": {"along b": 1.7, "nearly perpendicular to the bc plane": 1.89, "at 5° from c": 2.12}, "birefringence_at_long_wavelengths": 0.362, "birefringence_at_589_nm": 0.415, "abbe_number": 18, "onset_of_direct_absorption_at_1_per_μm_eV": 4.27, "onset_above_band_gap_eV": 0.35, "onset_of_direct_absorption_at_10_per_μm_eV": 4.3, "direct_absorption_at_589_nm_per_μm": 0, "efficiency_of_an_ideal_solar_cell_0.5_μm_thick_by_direct_absorption_percent": 0.0}, "structure": {"cell": {"a": 21.619, "b": 3.861, "c": 14.089, "beta": 114.12}, "sites": [["C", "8f", 0.104, 0.2247, 0.3297], ["C", "8f", 0.1122, 0.355, 0.1803], ["C", "8f", 0.1633, 0.4045, 0.3911], ["C", "8f", 0.173, 0.464, 0.7346], ["C", "8f", 0.1999, 0.4329, 0.8418], ["H", "8f", 0.0129, 0.0015, 0.6615], ["H", "8f", 0.0916, 0.3357, 0.0964], ["H", "8f", 0.1976, 0.3452, 0.6895], ["H", "8f", 0.2461, 0.2898, 0.8852], ["O", "8f", 0.0321, 0.1348, 0.8837], ["N", "8f", 0.0769, 0.1977, 0.2264], ["N", "8f", 0.0827, 0.0912, 0.4], ["N", "8f", 0.1245, 0.1808, 0.4968], ["N", "8f", 0.1735, 0.371, 0.4931]], "relaxed_in": "r²SCAN+rVV10", "starting_structure": "a measured one from the Crystallography Open Database"}, "ground_state": {"method": "r²SCAN+rVV10", "program": "dft", "energy_above_hull_meV_per_atom": 406, "magnetic_order": "none"}, "notes_on_the_results": {"notes": ["Every transition is moved up by 0.92 eV, which makes the least direct gap 4.27 eV, as in HSE06. The band gap in HSE06 is 3.91 eV, and without phonons nothing is absorbed between the two.", "The transition across r²SCAN+rVV10's least direct gap, at a point near k = (0.77, 0.31, 0.02), is weak: its Kane energy 2|p|²/m is 0.23 eV, as a mean over polarisations. That is summed over the 2 transitions within about 0.03 eV of the lowest. The first transition at that point whose mean Kane energy is 1 eV or more lies 0.76 eV higher. But absorption is strong just above that gap, so the transition across the least direct gap doesn't describe the edge.", "The polarisations' onsets lie close together: their spread, from where one reaches 1 per μm to where all do, is 0.06 eV.", "Up to 11 eV, the mean ε₂, smoothed by 0.1 eV, has peaks of 4.1 at 4.8 eV, 5.3 at 6.3 eV, 1.8 at 8.0 eV and 0.94 at 9.2 eV.", "The remaining notes are on the crystal's structure and ground state.", "Another structure of this formula, a measured one (COD 2214388) in space group P2_1/c, made of separate C₅H₄ON₄ molecules whose atoms are bonded differently, lies 272 meV per atom below the crystal."]}, "run_times": {"this_property": ["HSE06 single point with band energies (56 atoms, 24 k-points, bands at 4 k-points): 32 s on 32 vCPUs (Intel Xeon).", "r²SCAN+rVV10 single point with independent-particle optics (56 atoms, 40 k-points, 20-point k-mesh for the optics, 232 bands, k·p interpolation between the k-points): 36 s on 16 vCPUs (AMD EPYC).", "r²SCAN+rVV10 single point with independent-particle optics (56 atoms, 40 k-points, 1 k-point for the optics, 78 empty bands): 26 s on 16 vCPUs (Intel Xeon).", "Together these used 34 vCPU-minutes."]}}